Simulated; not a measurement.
{"formula": "AgAu4Zn3", "space_group": "P4/mmm", "property": "Bader charges", "method": {"name": "r²SCAN, with Bader's analysis of the density", "program": "our DFT code", "known_error": "In our tests on over 100 crystals, our DFT code's and VASP's mean charges of an element differed by 0.01 e in the median, and by about 0.3 e at most, in perchlorates, where our DFT code's match a calculation with all the electrons."}, "notes": ["Sites are numbered by element in the order of the structure's list, and are given only where an element's atoms differ by 0.05 e or more.", "A Bader charge is not an oxidation state: in a salt it's usually smaller, and in an alloy it also counts how the atoms share the space.", "Our own script averages the atoms' charges, and gives any maximum of the density on a bond between two like atoms of a non-metal or metalloid to those atoms.", "Electrons between the atoms, as in an electride, count as an atom's unless the density has a maximum there.", "The values leave out spin–orbit coupling."], "values": {"mean_charges_e": {"Ag": 0.16, "Au": -0.51, "Zn": 0.62}, "charges_of_unlike_sites_e": {"Zn1": 0.65, "Zn2": 0.59, "Zn3": 0.63}, "mean_basin_volumes_Å3": {"Ag": 15.7, "Au": 19.7, "Zn": 11.5}}, "structure": {"cell": {"a": 4.267, "c": 7.083}, "sites": [["Ag", "1a", 0, 0, 0], ["Au", "4i", 0, 0.5, 0.2642], ["Zn", "1b", 0, 0, 0.5], ["Zn", "1c", 0.5, 0.5, 0], ["Zn", "1d", 0.5, 0.5, 0.5]], "relaxed_in": "r²SCAN", "starting_structure": "a calculated one from the Alexandria database"}, "ground_state": {"method": "r²SCAN", "program": "our DFT code", "energy_above_hull_meV_per_atom": 18, "magnetic_order": "none"}, "run_times": {"this_property": ["Our DFT code, r²SCAN single point with Bader charges (8 atoms, 720 k-points): 29 s on 4 vCPUs (AMD EPYC)."]}}